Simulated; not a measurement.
{"formula": "La2CuGe6", "space_group": "Amm2", "property": "surface energy and work function", "of": {"face": "(1 0 0)", "terminations": ["CuGe4, with La2Ge2 at 2.12 Å beneath it as cut", "La2Ge2, with CuGe4 at 2.12 Å beneath it as cut"]}, "method": {"name": "r²SCAN on a slab", "program": "dft", "known_error": "In our r²SCAN tests, work functions were 0.2 eV too low on average and up to 0.7 (37 faces of 16 crystals), and five elements' mean surface energies within 21% of measurement; compounds' are untested."}, "notes": ["The surface stress is rough: in our test on one face of a metal, it went from 0.8 to 1.9 N/m with the mesh and the thickness.", "The cut breaks 17.5 La–Ge (3.16 to 3.37 Å), 4.4 La–Cu (3.21 Å) and 2.2 Cu–Ge (2.46 Å) bonds per nm², besides 4.4 Ge–Ge (2.95 Å) contacts, for the two new faces together.", "The slab's two sides differ, so its energy and stress are their means, and any pair of numbers is in the order of the terminations.", "The slab is bare and stoichiometric. A learned potential (PET-OMat) chose its cut and starting positions, from which r²SCAN relaxed it, with its middle held. A reconstruction may have been missed, and no other thickness was tried."], "structure": {"cell": {"a": 4.239, "b": 4.113, "c": 22.178}, "sites": [["La", "2a", 0, 0, 0], ["La", "2a", 0, 0, 0.3303], ["Cu", "2b", 0.5, 0, 0.5568], ["Ge", "2a", 0, 0, 0.6127], ["Ge", "2a", 0, 0, 0.7233], ["Ge", "2b", 0.5, 0, 0.1134], ["Ge", "2b", 0.5, 0, 0.2244], ["Ge", "2b", 0.5, 0, 0.4483], ["Ge", "2b", 0.5, 0, 0.8818]], "relaxed_in": "r²SCAN", "starting_structure": "a calculated one from the Materials Project", "slab": {"atoms": 27, "thickness_A": 12.7, "surface_cell": {"a": 4.11, "b": 11.28, "gamma": 100.5}}}, "values": {"mean_surface_energy_J_per_m2": 1.05, "work_function_eV": [4.86, 3.2], "mean_tensile_surface_stress_averaged_over_directions_N_per_m": 0.4, "outer_atoms_move_out_from_slab_middle_A": [{"Cu": -0.04, "Ge": {"least": -0.59, "greatest": 0.13}}, {"La": -0.03, "Ge": {"least": -0.39, "greatest": 0.03}}]}, "ground_state": {"method": "r²SCAN", "program": "dft", "energy_above_hull_meV_per_atom": 68, "magnetic_order": "none"}, "run_times": {"this_property": ["The learned potential PET-OMat, first guess at the structure, which DFT may not use (9 atoms): 9 s on 4 vCPUs (AMD EPYC).", "The learned potential PET-OMat, screening and relaxations of candidate slabs, 3 runs (at most 112 atoms): from 34 s (1 face) to 5.8 min (14 faces) on 16 vCPUs, summing to 6.9 min.", "r²SCAN relaxation in a fixed cell, 3 runs (cell with vacuum): from 17 s (9 atoms, 81 k-points, 4 steps) to 1.9 min (27 atoms, 36 k-points, 6 steps) on 16 vCPUs (AMD EPYC), summing to 3.4 min.", "r²SCAN single point, 4 runs: from 44 s (9 atoms, 1,092 k-points) to 94 s (27 atoms, 70 k-points, cell with vacuum) on 16 vCPUs (AMD EPYC), summing to 4.5 min.", "r²SCAN single point, 2 runs (9 atoms): 45 s (182 k-points, cell with vacuum) and 4.0 min (1,200 k-points) on 4 vCPUs.", "Together these used 4.3 vCPU-hours.", "These runs were for 3 cuts of its faces together."]}}